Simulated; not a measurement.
{"formula": "Sr3Cu2Sc2O5S2", "space_group": "I4/mmm", "property": "the gap and the moments in a hybrid functional", "method": {"name": "a hybrid functional, starting from the crystal as relaxed in r²SCAN", "program": "dft", "settings": {"hybrid": "r2SCANh"}, "run_in": "r²SCANh", "as_run": ["The DFT code calculated the crystal as relaxed in r²SCAN, with no atom moved, in r²SCANh, which has 10% exact exchange at every range, with the rest of exchange and correlation from r²SCAN."], "in_general": "Bands and any moments are made self-consistent in the hybrid from the ground state's magnetic order, with atoms held and without spin–orbit coupling. The less a crystal screens, the more exact exchange it needs. In our tests against 125 nonmagnetic solids' measured gaps, HSE06 was mostly nearer where PBE0 gave under 5 eV, which averaged 0.5 too wide. PBE0 was nearer above. Beyond 6.5 eV both fell short. The DFT code gives the levels and the moments, and our own scripts find the band edges among them."}, "notes": ["The DFT code calculated the crystal as relaxed in r²SCAN, with no atom moved, in r²SCANh, which has 10% exact exchange at every range, with the rest of exchange and correlation from r²SCAN."], "values": {"band_gap_by_r²SCANh_in_eV": 3.02}, "structure": {"cell": {"a": 4.068, "c": 25.936}, "sites": [["Sr", "2a", 0, 0, 0], ["Sr", "4e", 0, 0, 0.1445], ["Cu", "4d", 0, 0.5, 0.25], ["Sc", "4e", 0, 0, 0.4237], ["O", "2b", 0, 0, 0.5], ["O", "8g", 0, 0.5, 0.0864], ["S", "4e", 0, 0, 0.3009]], "relaxed_in": "r²SCAN", "starting_structure": "a measured one from the Crystallography Open Database"}, "notes_on_the_results": {"notes": ["Band gap (r²SCANh): 3.02 eV, direct, at Γ. r²SCAN's own gap is 2.26 eV, and direct."]}, "run_times": {"this_calculation": ["r²SCANh single point with band energies (14 atoms, 49 k-points, bands at 1 k-point): 19 s on 16 vCPUs (AMD EPYC)."]}}